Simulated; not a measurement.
{"formula": "Hf4Ni3Rh", "space_group": "Pmm2", "property": "optical response and colour of a metal", "method": {"name": "r²SCAN", "program": "dft", "known_error": "In our tests on 21 metals, its reflectance near 633 nm missed the measured one by 4 percentage points in the median, but by 19 to 28 in copper, TiN and AuAl₂, and in an earlier test by 38 in VN."}, "notes": ["The spectrum is that of independent particles, without local fields or spin–orbit coupling. The free electrons' damping isn't calculated, but taken as 0.1 eV. The transitions between bands are smeared by 0.1 eV, and their lifetimes, which would smooth peaks and dips, are left out.", "A reflectance is a flat surface's at normal incidence, and the colour is that of its mirror reflection in daylight. They and ε are means over polarisations. The film is free-standing and has that mean ε, and the sunlight is AM1.5G. The sphere is far smaller than the wavelength, and a value for a range is a mean over photon energy.", "The lowest plasmon is taken as the first energy at which ε₁ rises through zero with an ε₂ under 2, or under 5 if that zero is sharp. The strongest peak of energy loss can lie far higher. Over 8 eV ε₁ often grazes zero, so the plasmon can be many eV wide, and another zero could have counted. Its energy hasn't been tested against measurement."], "structure": {"cell": {"a": 3.244, "b": 4.129, "c": 9.837}, "sites": [["Hf", "1a", 0, 0, 0], ["Hf", "1b", 0, 0.5, 0.288], ["Hf", "1c", 0.5, 0, 0.5033], ["Hf", "1d", 0.5, 0.5, 0.7784], ["Ni", "1a", 0, 0, 0.723], ["Ni", "1b", 0, 0.5, 0.5598], ["Ni", "1c", 0.5, 0, 0.2357], ["Rh", "1d", 0.5, 0.5, 0.0549]], "relaxed_in": "r²SCAN", "starting_structure": "a calculated one from the Alexandria database"}, "values": {"unscreened_plasma_energy_of_free_electrons_eV": 3.51, "least_unscreened_plasma_energy_over_polarisations_eV": 3.35, "polarisation_of_plasmon_and_onset": "none, as they are those of the mean ε", "lowest_plasmon_eV": 15.06, "interband_onset_eV": null, "reflectance_percent": {"450 nm": 50, "550 nm": 53, "633 nm": 57, "650 nm": 57}, "permittivity_at_633_nm": {"ε1": -2.3, "ε2": 20}, "interband_ε2": {"0.5 eV": 79, "0.75 eV": 57, "1 eV": 45, "1.25 eV": 30, "1.5 eV": 24, "2 eV": 19, "3 eV": 13, "5 eV": 10}, "plasmonic_quality_−ε1/ε2_at_633_nm": 0.12, "colour_CIELAB": {"L*": 78, "a*": 0, "b*": 5, "C*": 5}, "sunlight_absorbed_by_an_opaque_piece_percent": 41, "daylight_through_a_10_nm_film_percent": 24, "width_of_hyperbolic_range_eV": 0.0, "absorption_of_a_small_sphere_in_water_um2_per_um3": {"400 to 700 nm": 16, "700 to 1350 nm": 5.1}, "mean_interband_ε2_from_800_to_2500_nm": 44}, "ground_state": {"method": "r²SCAN", "program": "dft", "energy_above_hull_meV_per_atom": 21, "magnetic_order": "none"}, "notes_on_the_results": {"notes": ["The free electrons' plasma energy is 3.51 eV (3.6 along a, 3.6 along b and 3.4 along c). The mean ε₁ first rises through zero at 2.88 eV, but with an ε₂ of 13 that is too damped to count as a plasmon. The lowest zero that is sharp, or has little loss, is the plasmon at 15.06 eV.", "The mean ε₂ of the transitions between bands is already over 1 at 0.3 eV, the lowest energy that is looked at, so no onset is given. A clear window, in which it stays under 1 just above the plasmon, is looked for only where the plasmon lies under 5 eV.", "At 633 nm, by axis, ε is −10 + 21i along a, 3.7 + 19i along b and −0.39 + 20i along c. Depending on the polarisation, it reflects 65% along a, 50% along b and 54% along c, a contrast of 15 points.", "The absorption of a small sphere of it in water has no strong, clear peak between 0.5 and 5 eV, but rises to 50 μm² per μm³ by 5 eV. The sphere's plasmon needs ε₁ near −3.5 and a small ε₂.", "From 1.47 eV to 3.01 eV, ε₁ is negative for one polarisation and positive for another, and that is the widest of several such stretches. But to count as hyperbolic it has to be larger in size than ε₂ in both, and no such range is 0.05 eV wide. Within that stretch it comes nearest at 1.92 eV, where ε is −11 + 22i along a, 3.8 + 19i along b and −0.69 + 21i along c."]}, "run_times": {"this_property": ["r²SCAN single point with independent-particle optics (8 atoms, 480 k-points, 240-point k-mesh for the optics, 170 bands, k·p interpolation between the k-points): 2.7 min on 4 vCPUs (AMD EPYC)."]}}